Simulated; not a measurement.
{"formula": "NaY(BH4)4", "space_group": "C222_1", "property": "surface energy and band edges", "of": {"face": "(0 1 1)", "termination": "H (out of YH4), with 3 H (out of 7 H) at 0.54 Å, H at 0.98 Å, half a plane of B2H4 at 1.13 Å, 2 B at 1.42 Å, B at 1.52 Å, 4 H (out of 7 H) at 1.70 Å, 2 H at 1.97 Å, YH3 (out of YH4) at 2.31 Å and 2 Na at 2.96 Å beneath it as cut"}, "method": {"name": "r²SCAN on a slab", "program": "dft"}, "notes": ["The cut isn't flat, but goes round some atoms.", "The cut breaks 4.6 Na–H (2.29 to 2.55 Å) bonds per nm², besides 3.1 Na–H (2.65 to 2.85 Å) contacts, for the two new faces together.", "The slab is bare and stoichiometric. A learned potential (PET-OMat) chose its cut and starting positions, from which r²SCAN relaxed it, with its middle held.", "The remaining notes are on the crystal's structure and ground state.", "The gap in r²SCAN is typically 20 to 30% too narrow, by our tests."], "caution": "Some of these results are doubtful; see the notes after them.", "values": {"surface_energy_J_per_m2": null, "ionisation_energy_eV": null, "electron_affinity_eV": null}, "structure": {"cell": {"a": 8.561, "b": 12.145, "c": 9.133}, "sites": [["Na", "4a", 0.0645, 0, 0], ["Y", "4b", 0, 0.6547, 0.25], ["B", "8c", 0.0019, 0.2276, 0.9698], ["B", "8c", 0.2382, 0.4614, 0.7508], ["H", "8c", -0.0003, 0.1729, 0.4211], ["H", "8c", 0.0314, 0.3241, 0.9998], ["H", "8c", 0.102, 0.1976, 0.8807], ["H", "8c", 0.125, 0.2255, 0.5942], ["H", "8c", 0.1411, 0.4948, 0.8395], ["H", "8c", 0.1438, 0.0149, 0.7433], ["H", "8c", 0.1755, 0.466, 0.6291], ["H", "8c", 0.236, 0.1362, 0.2764]], "relaxed_in": "r²SCAN", "starting_structure": "a calculated one from the Materials Project", "slab": {"atoms": 220, "thickness_A": 18.2, "surface_cell": {"a": 8.56, "b": 15.2, "gamma": 90.0}}}, "ground_state": {"method": "r²SCAN", "program": "dft", "energy_above_hull_meV_per_atom": 14, "magnetic_order": "none"}, "notes_on_the_results": {"notes": ["More than 3.5 Å below the face, neighbouring atoms move 0.5 Å against each other as the slab relaxes, so it may no longer be a piece of this crystal. So its figures are unreliable, and none is given as a value."], "on_the_method": {"known_error": "None applies, since it gives no value."}}, "run_times": {"this_property": ["The learned potential PET-OMat, first guess at the structure, which DFT may not use (44 atoms): 22 s on 4 vCPUs (AMD EPYC).", "The learned potential PET-OMat, screening and relaxations of candidate slabs, 7 runs: from 9 s (at most 128 atoms) to 23 min (at most 200 atoms, 8 faces) on 16 vCPUs (AMD EPYC), summing to 59 min.", "r²SCAN relaxation in a fixed cell, 8 runs (cell with vacuum): from 36 s (132 atoms, 4 k-points, 5 steps) to 97 s (220 atoms, 4 k-points, 8 steps) on 16 vCPUs (AMD EPYC), summing to 8.0 min.", "r²SCAN single point, 12 runs: from 10 s (44 atoms, 42 k-points) to 71 s (132 atoms, 6 k-points, cell with vacuum) on 16 vCPUs (AMD EPYC), summing to 6.9 min.", "r²SCAN single point, 3 runs (44 atoms): from 15 s to 26 s (both of those: 36 k-points) on 4 vCPUs (AMD EPYC), summing to 64 s.", "r²SCAN single point with band energies, 4 runs (cell with vacuum): from 43 s (132 atoms, 9 k-points, bands at 14 k-points) to 2.5 min (220 atoms, 6 k-points, bands at 14 k-points) on 16 vCPUs (AMD EPYC), summing to 5.6 min.", "r²SCAN single point with band energies, 2 runs (44 atoms, bands at 1 k-point): 16 s (16 k-points) and 17 s (3×3×3 k-mesh) on 4 vCPUs (AMD EPYC).", "HSE06 single point with band energies (44 atoms, 16 k-points, bands at 2 k-points): 20 s on 16 vCPUs (AMD EPYC).", "HSE06 single point, 2 runs (cell with vacuum): 43 s (88 atoms, 4 k-points) and 57 s (132 atoms, 2 k-points) on 16 vCPUs (AMD EPYC).", "Together these used 22 vCPU-hours.", "These runs were for 5 cuts of its faces together."]}}